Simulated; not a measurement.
{"formula": "Sr2RuPtIn4", "space_group": "Amm2", "property": "Bader charges", "method": {"name": "r²SCAN, with Bader's analysis of the density", "program": "our DFT code", "known_error": "In our tests on over 100 crystals, our DFT code's and VASP's mean charges of an element differed by 0.01 e in the median, and by about 0.3 e at most, in perchlorates, where our DFT code's match a calculation with all the electrons."}, "notes": ["Sites are numbered by element in the order of the structure's list, and are given only where an element's atoms differ by 0.05 e or more.", "A Bader charge is not an oxidation state: in a salt it's usually smaller, and in an alloy it also counts how the atoms share the space.", "Our own script averages the atoms' charges, and gives any maximum of the density on a bond between two like atoms of a non-metal or metalloid to those atoms.", "Electrons between the atoms, as in an electride, count as an atom's unless the density has a maximum there.", "The values leave out spin–orbit coupling."], "values": {"mean_charges_e": {"Sr": 1.35, "Ru": -1.1, "Pt": -1.48, "In": -0.03}, "charges_of_unlike_sites_e": {"In1": -0.07, "In2": 0.0}, "mean_basin_volumes_Å3": {"Sr": 19.7, "Ru": 25.0, "Pt": 28.0, "In": 26.0}}, "structure": {"cell": {"a": 8.006, "b": 4.403, "c": 11.149}, "sites": [["Sr", "2a", 0, 0, 0], ["Sr", "2b", 0.5, 0, 0.117], ["Ru", "2a", 0, 0, 0.2762], ["Pt", "2b", 0.5, 0, 0.8381], ["In", "4c", 0.1921, 0, 0.7132], ["In", "4c", 0.3, 0, 0.4]], "relaxed_in": "r²SCAN", "starting_structure": "a calculated one from the Open Quantum Materials Database"}, "ground_state": {"method": "r²SCAN", "program": "our DFT code", "energy_above_hull_meV_per_atom": 98, "magnetic_order": "none"}, "run_times": {"this_property": ["Our DFT code, r²SCAN single point with Bader charges (8 atoms, 480 k-points): 59 s on 4 vCPUs (Intel Xeon)."]}}